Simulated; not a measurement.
{"formula": "RbPtWO6", "space_group": "Imma", "property": "orbital make-up of the electronic states", "method": {"name": "r²SCAN, with Löwdin's projections of the states", "program": "our DFT code", "known_error": "In our tests on 61 crystals, our DFT code and VASP agreed within 0.05 eV on a centre and 1 point on a share nine times in ten, but another choice of orbitals often changes a share by 10 to 60% of itself, and typically moves a centre by 0.1 eV, or by 0.3 for an early metal's d and 0.7 for a metal's p."}, "notes": ["Our DFT code projects the states on free atoms' orbitals, made orthogonal by Löwdin's method, and our own script averages over energy, so counts and shares are approximate.", "A shell's centre is the mean energy of the middle 80% of its filled states, over all its element's atoms, and its marks are the means around their 10% and 90% points. Its count includes its share of the bonds, so a formally empty shell has one too.", "What a shell has below the lowest energy that is counted, as in the 2s bands of N, O and F, is left out, so its count can be short.", "Energies are from the Fermi level, and states are counted down to −12 eV, or −17 for Rb 4p. A shell may have gaps between its marks, so its centre is a mean and needn't be a level. Weight in a distant band can pull a mark far out, and the centre too.", "Densities of states are of both spins, and are converged to about 5%, except beside narrow peaks and in dips. Those at the Fermi level are averaged over about 0.1 eV, so beside a steep edge they take in its tail.", "The empty d shell of Rb isn't projected on, though those of Ca, Sr and Ba are. So the other atoms' figures take in part of that weight, and can read up to about a fifth higher than they would beside one of those three.", "The rest of the states lies in shells that aren't named, such as most elements' outer s, or in no orbital, as between the atoms. Most metals' empty p shells aren't projected on, so their neighbours' counts and shares take in part of that weight.", "These states are calculated without spin–orbit coupling, which would split Pt 5d, Rb 4p and W 5d.", "The remaining notes are on the crystal's structure and ground state.", "Without a U, r²SCAN can turn an insulating oxide or halide with moments into a metal.", "r²SCAN can give a metal moments that are too large, or that the real one lacks, and can choose the wrong order."], "caution": "The crystal's structure or ground state is in some doubt; see the notes after the results.", "structure": {"cell": {"a": 7.06, "b": 7.303, "c": 10.258}, "sites": [["Rb", "4e", 0, 0.25, 0.6226], ["Pt", "4c", 0.25, 0.25, 0.25], ["W", "4a", 0, 0, 0], ["O", "4e", 0, 0.25, 0.3262], ["O", "4e", 0, 0.25, 0.9395], ["O", "16j", 0.1918, 0.0578, 0.1219]], "relaxed_in": "r²SCAN", "starting_structure": "a calculated one from the Alexandria database"}, "values": {"filled_shells": {"Rb 4p": {"electrons_per_atom": 6.0, "centre_eV": -9.38, "lower_mark_eV": -9.5, "upper_mark_eV": -9.3}, "Pt 5d": {"electrons_per_atom": 7.3, "centre_eV": -4.44, "lower_mark_eV": -7.3, "upper_mark_eV": -0.4}, "W 5d": {"electrons_per_atom": 3.1, "centre_eV": -4.82, "lower_mark_eV": -7.1, "upper_mark_eV": -2.6}, "O 2p": {"electrons_per_atom": 4.8, "centre_eV": -3.15, "lower_mark_eV": -6.6, "upper_mark_eV": -0.8}}, "states_at_the_fermi_level_per_eV_per_atom": 0.29, "mean_states_per_eV_per_atom_in_ranges_from_the_fermi_level": {"−1.5 to 0 eV": 0.66, "−0.3 to 0 eV": 0.51, "0 to 0.3 eV": 0.2, "0 to 1.5 eV": 0.077}, "shares_at_the_fermi_level_percent": {"O 2p": 68, "Pt 5d": 29, "W 5d": 2, "the rest": 2}, "states_at_the_fermi_level_per_eV_per_atom_of_its_element": {"Pt 5d": 0.75, "W 5d": 0.042, "O 2p": 0.3}}, "ground_state": {"method": "r²SCAN", "program": "our DFT code", "energy_above_hull_meV_per_atom": 82, "magnetic_order": "ferromagnetic"}, "notes_on_the_results": {"notes": ["Within 1.5 eV of the Fermi level the density of states, per eV and atom and averaged over about 0.1 eV, is highest (1.02) at the lower end of that range. Unaveraged, it is under 0.002, as in a gap or a very light band, from about +0.83 to +1.23 eV.", "The remaining notes are on the crystal's structure and ground state.", "In its magnetic order, a distortion shifts atoms by up to 0.05 Å, which is averaged out in the structure that is given.", "Spin–orbit coupling takes the ground state's largest spin moment from 0.30 to 0.11 μB."]}, "run_times": {"this_property": ["Our DFT code, r²SCAN single point with density of states (36 atoms, 100 k-points, 567-point k-mesh for the density of states, spin-polarised): 18 min on 16 vCPUs (Intel Xeon)."]}}